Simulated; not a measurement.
{"formula": "CaS2O3·6H2O", "space_group": "P-1", "property": "Seebeck coefficient against doping and temperature", "of": {"carriers": "holes"}, "method": {"name": "Boltzmann equation at a constant relaxation time, on HSE06's bands with spin–orbit coupling, as our own script fitted them to its levels and r²SCAN's", "program": "The DFT code and BoltzTraP2 26.3.1", "known_error": "In our only tests with gaps over 1 eV in r²SCAN, on three oxides and TiCoSb, whose gaps reach 2.2 eV, it fell short of all 14 measured coefficients, typically by a third. Our checks add no k-points between the lines that a note describes, so a value can occasionally be off by several times what they show, above all where many bands cross near an edge, as in a supercell."}, "notes": ["Each mass is that of one parabolic band with as many holes and the same conductivity or Seebeck coefficient.", "The values without an axis are for grains of all orientations side by side. In so low a symmetry the axes are the conductivity's principal ones, which are found anew at each doping and temperature.", "While one sign of carrier conducts, the coefficient depends on how the relaxation time changes with energy, and not on its length. The second set of values has scattering in proportion to the density of states, which in doped crystals missed measurements by more, nearly always falling short, and sometimes had the wrong sign.", "Doping only moves the Fermi level in the static crystal's bands, which is crude at 10²¹ per cm³. Phonon drag and polarons are left out, and whether the crystal can be so doped or so heated isn't calculated.", "The remaining notes are on the crystal's structure and ground state.", "The gap in r²SCAN+rVV10 is typically 20 to 30% too narrow, by our tests."], "caution": "Some of these results are doubtful; see the notes after them.", "structure": {"cell": {"a": 5.708, "b": 7.355, "c": 11.074, "alpha": 72.07, "beta": 80.68, "gamma": 87.53}, "sites": [["Ca", "2i", 0.0895, 0.3903, 0.2635], ["H", "2i", -0.0102, 0.7783, 0.0988], ["H", "2i", 0.0329, 0.0395, 0.6163], ["H", "2i", 0.0722, 0.3355, 0.5464], ["H", "2i", 0.1317, 0.9689, 0.7459], ["H", "2i", 0.1707, 0.7297, 0.4744], ["H", "2i", 0.1922, 0.6594, 0.931], ["H", "2i", 0.2623, 0.7804, 0.1029], ["H", "2i", 0.3035, 0.3869, -0.0071], ["H", "2i", 0.3587, 0.6645, 0.8034], ["H", "2i", 0.3576, 0.189, 0.0893], ["H", "2i", 0.4462, 0.0633, 0.3535], ["H", "2i", 0.4619, 0.2226, 0.416], ["S", "2i", 0.3789, 0.1004, 0.8537], ["S", "2i", 0.4454, 0.3014, 0.6803], ["O", "2i", -0.0007, 0.7335, 0.5014], ["O", "2i", 0.0336, 0.9304, 0.6938], ["O", "2i", 0.137, 0.7068, 0.0886], ["O", "2i", 0.222, 0.5968, 0.8637], ["O", "2i", 0.2269, 0.4128, 0.6554], ["O", "2i", 0.3061, 0.3181, 0.0835], ["O", "2i", 0.3579, 0.576, 0.321], ["O", "2i", 0.4352, 0.2013, 0.3367], ["O", "2i", 0.4859, 0.7981, 0.4182]], "relaxed_in": "r²SCAN+rVV10", "starting_structure": "a measured one from the Crystallography Open Database"}, "values": {"net_doping_per_cm3": [1e+18, 1e+19, 1e+20, 1e+21], "seebeck_coefficient_microvolt_per_K": {"300 K": [793, 594, 395, 193], "600 K": [814, 616, 417, 214], "900 K": [827, 629, 430, 228]}, "seebeck_coefficient_with_scattering_by_density_of_states_microvolt_per_K": {"300 K": [813, 615, 416, 214], "600 K": [832, 633, 435, 232], "900 K": [844, 645, 446, 245]}, "seebeck_coefficient_by_axis_microvolt_per_K": {"best conducting": {"300 K": [801, 602, 404, 202], "600 K": [814, 616, 417, 213], "900 K": [824, 626, 427, 224]}, "second": {"300 K": [777, 578, 379, 174], "600 K": [805, 606, 407, 205], "900 K": [822, 624, 425, 224]}, "third": {"300 K": [799, 601, 402, 201], "600 K": [826, 627, 428, 226], "900 K": [838, 640, 441, 238]}}, "conductivity_over_relaxation_time_1e18_per_ohm_m_s": {"300 K": [0.00059, 0.0058, 0.058, 0.54], "600 K": [0.00039, 0.0039, 0.039, 0.36], "900 K": [0.0003, 0.003, 0.03, 0.28]}, "conductivity_over_relaxation_time_by_axis_1e18_per_ohm_m_s": {"best conducting": {"300 K": [0.00079, 0.0079, 0.079, 0.75], "600 K": [0.00055, 0.0055, 0.055, 0.52], "900 K": [0.00042, 0.0042, 0.042, 0.4]}, "second": {"300 K": [0.00056, 0.0056, 0.056, 0.5], "600 K": [0.00034, 0.0034, 0.033, 0.31], "900 K": [0.00025, 0.0025, 0.025, 0.23]}, "third": {"300 K": [0.0004, 0.004, 0.039, 0.37], "600 K": [0.00028, 0.0028, 0.028, 0.27], "900 K": [0.00023, 0.0023, 0.023, 0.22]}}, "fermi_level_below_the_valence_band_top_eV": {"300 K": [-0.2, -0.14, -0.08, -0.02], "600 K": [-0.43, -0.32, -0.2, -0.07], "900 K": [-0.67, -0.49, -0.31, -0.13]}, "conductivity_mass_in_electron_masses": {"300 K": [48, 48, 49, 52], "600 K": [72, 72, 73, 77], "900 K": [93, 94, 94, 99]}, "seebeck_mass_in_electron_masses": {"300 K": [10, 10, 10, 9.0], "600 K": [6.0, 6.0, 5.9, 5.4], "900 K": [4.4, 4.4, 4.4, 4.1]}, "highest_power_factor_over_relaxation_time_1e10_W_per_m_K2_s": {"300 K": 2.0, "600 K": 1.7, "900 K": 1.5}, "doping_at_that_power_factor_per_cm3": {"300 K": 1e+21, "600 K": 1e+21, "900 K": 1e+21}, "seebeck_coefficient_at_that_power_factor_microvolt_per_K": {"300 K": 196, "600 K": 214, "900 K": 228}, "gap_of_these_bands_eV": 5.76}, "ground_state": {"method": "r²SCAN+rVV10", "program": "dft", "energy_above_hull_meV_per_atom": 12, "magnetic_order": "none"}, "notes_on_the_results": {"notes": ["The holes are so heavy that they may hop rather than move in bands, which the calculation assumes.", "The bands are r²SCAN's, corrected by a fit to HSE06's own levels at 37 k-points. Near the edges the fit misses a point that is left out of it by about 3 meV, on average.", "The bands have a gap of 5.76 eV, against a gap of 4.85 eV in r²SCAN with spin–orbit coupling.", "Within 0.3 eV of their top, the valence bands have maxima at the zone-boundary point k = (0.5, 0, 0) (one valley), at the zone-boundary point k = (0.5, 0, 0) (one valley, 0.03 eV lower) and at Γ (one valley, 0.17 eV lower). Here k is in the reciprocal axes of the conventional cell. Valleys with a barrier of under 15 meV between them count as one. Where two bands cross, the interpolation can make the crossing look like a valley.", "The sums count the calculated bands' states within 1.2 eV of the band edges, with BoltzTraP2's limit on the Fermi function's argument (fd._FD_XMAX) set to 60. For the second set, our script finds the mean squared velocity at each energy in bins of 0.005 meV, on up to eight randomly shifted k-meshes.", "BoltzTraP2 interpolated the bands from 520 k-points that symmetry leaves distinct, and misses further points near the edges by about 1 meV. The crystal's lattice planes lie up to 10.4 Å apart, so each k-point near a band edge was put on a line of 12 across the zone, at right angles to those planes. As a check, the sums were repeated with lines of half as many, and with a Fourier series that is smoother from one line to the next, each time with other random shifts. That changes the given tables of Seebeck coefficients and conductivities by 2% or less, with a coefficient's size taken as at least 86 μV/K and at most 500.", "The highest power factor is sought among the dopings of 10¹⁷ to 10²¹ per cm³ that give the coefficient the carriers' own sign, and leave the Fermi level within 0.5 eV of the gap. At 600 and 900 K it is still rising at one of those limits.", "The remaining notes are on the crystal's structure and ground state.", "Its volume ends 5% smaller than in the measured structure from which it began. The calculation leaves out thermal and zero-point expansion."]}, "run_times": {"this_property": ["r²SCAN single point, 2 runs (48 atoms): 9 s (24 k-points) and 19 s (96 k-points) on 16 vCPUs (AMD EPYC).", "r²SCAN single point with band energies, 2 runs (48 atoms, 24 k-points): 11 s (bands at 22 k-points) and 30 s (bands at 103 k-points) on 16 vCPUs (AMD EPYC).", "r²SCAN+SOC single point with band energies, 6 runs (48 atoms, 24 k-points): from 24 s (bands at 7 k-points) to 1.7 min (bands at 83 k-points) on 16 vCPUs (Intel Xeon), summing to 4.9 min.", "Gaussian-process model of a hybrid's correction to the bands, 3 runs: 1 s each on 4 vCPUs (AMD EPYC), summing to 3 s.", "HSE06+SOC single point with band energies, 4 runs (48 atoms, 12 k-points, light settings): from 74 s (bands at 6 k-points) to 2.0 min (bands at 9 k-points) on 32 vCPUs (Intel Xeon), summing to 6.4 min.", "r²SCAN+SOC single point with band energies, 5 runs (48 atoms, 24 k-points): from 98 s to 3.0 min (both of those: bands at 80 k-points) on 16 vCPUs (Intel Xeon), summing to 13 min.", "BoltzTraP2, band interpolation and Boltzmann transport, 3 runs (48 atoms, 8 bands): from 13 s to 16 s (both of those: 520 irreducible k-points) on 4 vCPUs (AMD EPYC), summing to 44 s.", "BoltzTraP2, band interpolation and search for valleys (48 atoms, 8 bands, 125 irreducible k-points): 5 s on 4 vCPUs (AMD EPYC).", "Together these used 8.5 vCPU-hours."]}}